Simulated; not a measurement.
{"formula": "RbK3Tl4Br8", "space_group": "R-3m", "property": "Bader charges", "method": {"name": "r²SCAN+rVV10, with Bader's analysis of the density", "program": "our DFT code", "known_error": "In our tests on over 100 crystals, our DFT code's and VASP's mean charges of an element differed by 0.01 e in the median, and by about 0.3 e at most, in perchlorates, where our DFT code's match a calculation with all the electrons."}, "notes": ["A Bader charge is not an oxidation state: in a salt it's usually smaller, and in an alloy it also counts how the atoms share the space.", "Our own script averages the atoms' charges, and gives any maximum of the density on a bond between two like atoms of a non-metal or metalloid to those atoms.", "The values leave out spin–orbit coupling.", "The remaining notes are on the crystal's structure and ground state.", "Without spin–orbit coupling, the gap in r²SCAN+rVV10 of a halide of Tl or Pb is typically about 10% too narrow.", "With spin–orbit coupling a gap in r²SCAN+rVV10 is usually too narrow, so it needn't be nearer the real one than the gap without."], "values": {"mean_charges_e": {"Rb": 0.83, "K": 0.84, "Tl": 0.67, "Br": -0.75}, "mean_basin_volumes_Å3": {"Rb": 28.0, "K": 22.1, "Tl": 33.6, "Br": 43.8}}, "structure": {"cell": {"a": 9.328, "c": 23.074}, "sites": [["Rb", "3a", 0, 0, 0], ["K", "9e", 0.5, 0, 0], ["Tl", "3b", 0, 0, 0.5], ["Tl", "9d", 0.5, 0, 0.5], ["Br", "6c", 0, 0, 0.2522], ["Br", "18h", 0.1638, 0.8362, 0.5842]], "relaxed_in": "r²SCAN+rVV10", "starting_structure": "a calculated one from the Alexandria database"}, "ground_state": {"method": "r²SCAN+rVV10", "program": "our DFT code", "energy_above_hull_meV_per_atom": 22, "magnetic_order": "none"}, "run_times": {"this_property": ["Our DFT code, r²SCAN+rVV10 single point with Bader charges (16 atoms, 4×4×4 k-mesh): 45 s on 4 vCPUs (Intel Xeon)."]}}